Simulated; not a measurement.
{"formula": "GaAs", "crystal": "GaAs", "space_group": "F-43m", "property": "how much a point defect lowers the lattice thermal conductivity", "of": {"defect": "Pt on Ga's site", "site": "4a (0, 0, 0)", "charge": -1, "unpaired_electrons": 0, "guest's_distance_from_that_site_in_r²SCAN_Å": 0.0, "masses_amu": {"Pt": 195.1, "Ga": 69.7}, "1e20_per_cm3_as_percent_of_the_atoms": 0.23}, "series": ["Defects on Ga's site in GaAs, at a charge of −1, as scatterers of heat", "Pt on Ga's site in GaAs, at each charge, as a scatterer of heat", "Pt on Ga's site in different crystals, at a charge of −1, as a scatterer of heat"], "method": {"programs": "VASP 6.6.1 for the forces, phono3py 4.13 for three-phonon scattering and the Boltzmann equation, FourPhonon 1.3 for four-phonon scattering, and our own scripts for the sum over the three lowest branches, isotope scattering (by Tamura's formula), relaxations, force constants and T-matrix", "steps": ["The defect's spin and starting structure were taken from a separate search of ours in VASP, among several structures. By that search's energies in r²SCAN, set against HSE06's band edges, this is its stable charge for Fermi levels from 0.76 to 1.18 eV above the valence-band top, in a gap of 1.36 eV.", "It was relaxed in r²SCAN in supercells of 64 and 216 sites, and from r²SCAN's structure in HSE06 and in PBEsol in 64, each at that method's own lattice constants, in a uniform background charge. Since one k-point can distort a defect in the small supercell, r²SCAN relaxed it there with 4 symmetric ones, and the force that one alone then leaves was taken out of the other two methods' relaxations. Its distances and stretching constants are given for the large supercell in r²SCAN, and for the small one in the other two.", "In each of those, force constants were calculated for the guest and its first neighbours, and for any far-moved or spin-bearing atoms and their neighbours, by moves of ±0.02 Å, with symmetry used for equivalent atoms. In r²SCAN's small supercell that was done for the nearest 17 atoms, out to about the second neighbours, and every method takes the outer ones' part from there. HSE06 and PBEsol take the change from the small supercell to the large one from r²SCAN. Further out, to about 11 Å, the change in the force constants comes from the defect's strain and the pure crystal's third-order constants.", "Each phonon's rate of scattering is the T-matrix's, which holds to all orders for one defect in an endless crystal (after Mingo and others, 2010). It's averaged over the defect's orientations, multiplied by the concentration, and added to the phonon's other rates. A rate that is given for a frequency is a weighted mean over the phonons within about 12% of it, each scaled to it as the fourth power (or within about 20% and as the square, for the pure crystal's). So near a sharp resonance it can be far from the rate at that very frequency. Mass and bonds interfere, so their separate parts don't add up to the whole. A resonance here is a frequency at which one scattering channel's phase shift rises through an odd multiple of π/2, where that channel scatters as strongly as it can. It may be sharp or very broad, and is counted only if the shift goes on by at least 0.1π before it falls back. The shifts are found with the crystal's spectrum smoothed over about 0.2% of its highest frequency, so a resonance that needs a sharper feature of that spectrum, such as a flat band's edge, isn't counted. In 200 tests on coarser grids of frequencies and wavevectors, 96% gave the same result within 3%. In the others the lowest resonance moved by up to 60%, or was found on only one grid.", "The pure crystal was relaxed in each method, at 0 K and with no thermal expansion. HSE06's was relaxed in r²SCAN with the hybrid's change in the forces and stress added, as found in a supercell of 64 atoms.", "Its harmonic force constants come from moving each atom by ±0.02 Å, in r²SCAN in a supercell of 216 atoms. HSE06's and PBEsol's are those, plus the method's own difference from r²SCAN in 64 atoms. Each supercell has one k-point, away from Γ, and a cutoff of 420 eV. The host's Ga has its d shell in the PAW core. The dipoles' long-range part has VASP's Born charges in PBEsol, and the electronic permittivity in r²SCAN from our DFT code. It's multiplied by 1.01 in HSE06 and 0.88 in PBEsol, as fitted to their distant force constants.", "Its third- and fourth-order constants were fitted to the forces in small, randomly shaken supercells, in r²SCAN and in PBEsol. HSE06 has no fit of its own. It takes r²SCAN's, with the third order multiplied by 1.03, the ratio of the two methods' cubic forces in one shaken supercell.", "The conductivity is the lattice's alone, with three-phonon, four-phonon and natural isotope scattering, and is a mean over directions unless one is named. Relaxation times were summed over a mesh of 29,791 wavevectors, except in the three lowest branches, which our own script summed over 6,000 distinct ones that crowd towards Γ. There the three- and four-phonon rates are interpolated, with the three-phonon ones near Γ calculated on meshes two and four times as fine. For longer waves than were calculated, both are taken to fall as the square of the frequency. What the full solution of the Boltzmann equation adds to the relaxation times' result was taken from a mesh of 9,261 wavevectors, and the tunnelling between branches was added."], "known_error": "This method missed our pass mark against measurements at 300 K. For 11 impurities that give few free carriers, r²SCAN's added thermal resistivity is typically off by a factor of 1.6, either way, where the mark was 1.5. The worst three are off by 2.5 to 3, and the conductivity itself typically by 22%. Of 21 pairs of their samples that differ clearly, 15 are in the right order. A twelfth impurity gave no result. It's much worse for dopants that give free carriers. For five in Si, 3C-SiC and GaN, the measured added resistivity is typically four times r²SCAN's, and can be far more, probably because the carriers' own scattering is left out. So these values aren't those of a crystal with that many free carriers. The change in the force constants is cut off beyond the nearest atoms, in every method alike. Against r²SCAN's own forces for a frozen sound wave, on ten dopants, that put the bonds' part of the scattering off by about 10% in the middle of the acoustic band, and by a typical factor of 1.5 (2.7 at worst) at the lowest frequencies tested, either way. Against published calculations of 12 defects, r²SCAN's added resistivity is within 40% for nine. For three shallow dopants it's about two to four times smaller than theirs, which we haven't explained."}, "results": {"r²SCAN": {"mean_conductivity_at_300_K_without_free_carriers_W_per_m_K": {"pure": 43.2, "1e17 per cm³": 43.0, "1e18 per cm³": 41.9, "1e19 per cm³": 35.1, "1e20 per cm³": 19.7, "1e21 per cm³": 8.01}, "defects_per_cm3_that_lower_it_by": {"a tenth": 4.1e+18, "half": 7.7e+19}, "with_1e20_defects_per_cm3": {"fall_at_300_K_percent": 54, "added_thermal_resistivity_at_300_K_m_K_per_kW": 27, "conductivity_at_300_K_with_part_of_the_scattering_W_per_m_K": {"the change of mass alone": 26.6, "the change of the bonds alone": 24.8}, "other_conductivities_W_per_m_K": {"at 200 K": {"pure": 70.5, "with_defects": 26.7}, "at 400 K": {"pure": 30.7, "with_defects": 15.9}, "at 600 K": {"pure": 19.0, "with_defects": 11.5}, "with boundaries that limit free paths to 20 nm, at 300 K": {"pure": 7.19, "with_defects": 5.1}, "with boundaries that limit free paths to 100 nm, at 300 K": {"pure": 16.6, "with_defects": 8.92}, "with boundaries that limit free paths to 1000 nm, at 300 K": {"pure": 31.2, "with_defects": 13.3}}, "below_which_half_of_the_heat_is_carried_by_relaxation_times_at_300_K": {"frequency_THz": {"pure": 1.8}, "free_path_nm": {"pure": 190}}, "mean_scattering_rates_of_phonons_at_300_K_per_ns": {"0.5 THz": {"by_the_defects": 0.11, "by_their_mass_alone": 0.039, "by_their_bonds_alone": 0.062, "in_the_pure_crystal": 2.2}, "1 THz": {"by_the_defects": 4.3, "by_their_mass_alone": 1.1, "by_their_bonds_alone": 1.5, "in_the_pure_crystal": 4.8}, "1.5 THz": {"by_the_defects": 49, "by_their_mass_alone": 23, "by_their_bonds_alone": 21, "in_the_pure_crystal": 9.0}, "2 THz": {"by_the_defects": 97, "by_their_mass_alone": 63, "by_their_bonds_alone": 81, "in_the_pure_crystal": 30}, "3 THz": {"by_the_defects": 61, "by_their_mass_alone": 24, "by_their_bonds_alone": 54, "in_the_pure_crystal": 49}, "4 THz": {"by_the_defects": 27, "by_their_mass_alone": 9.0, "by_their_bonds_alone": 11, "in_the_pure_crystal": 85}}}, "lowest_resonance": {"frequency_THz": 1.3}, "the_guest's_neighbours": [{"to": "4 As", "distance_Å": 2.42, "stretching_constant_eV_per_Å2": 7.0}], "Ga's_neighbours_in_the_pure_crystal": [{"to": "4 As", "distance_Å": 2.46, "stretching_constant_eV_per_Å2": 5.9}], "principal_stiffnesses_against_moving_that_atom_alone_eV_per_Å2": {"Pt": [7.3, 12.8, 12.8], "Ga in the pure crystal": [9.6, 9.6, 9.6]}}, "HSE06": {"mean_conductivity_at_300_K_without_free_carriers_W_per_m_K": {"pure": 46.9, "1e17 per cm³": 46.8, "1e18 per cm³": 45.4, "1e19 per cm³": 37.9, "1e20 per cm³": 20.9, "1e21 per cm³": 8.43}, "defects_per_cm3_that_lower_it_by": {"a tenth": 4e+18, "half": 7.2e+19}, "with_1e20_defects_per_cm3": {"fall_at_300_K_percent": 55, "added_thermal_resistivity_at_300_K_m_K_per_kW": 26, "conductivity_at_300_K_with_part_of_the_scattering_W_per_m_K": {"the change of mass alone": 28.4, "the change of the bonds alone": 26.3}, "other_conductivities_W_per_m_K": {"at 200 K": {"pure": 76.5, "with_defects": 28.2}, "at 400 K": {"pure": 33.4, "with_defects": 16.9}, "at 600 K": {"pure": 20.8, "with_defects": 12.3}, "with boundaries that limit free paths to 20 nm, at 300 K": {"pure": 7.42, "with_defects": 5.31}, "with boundaries that limit free paths to 100 nm, at 300 K": {"pure": 17.3, "with_defects": 9.39}, "with boundaries that limit free paths to 1000 nm, at 300 K": {"pure": 33.3, "with_defects": 13.9}}, "below_which_half_of_the_heat_is_carried_by_relaxation_times_at_300_K": {"frequency_THz": {"pure": 1.8}, "free_path_nm": {"pure": 220}}, "mean_scattering_rates_of_phonons_at_300_K_per_ns": {"0.5 THz": {"by_the_defects": 0.1, "by_their_mass_alone": 0.037, "by_their_bonds_alone": 0.055, "in_the_pure_crystal": 1.9}, "1 THz": {"by_the_defects": 6.4, "by_their_mass_alone": 0.99, "by_their_bonds_alone": 1.3, "in_the_pure_crystal": 4.4}, "1.5 THz": {"by_the_defects": 32, "by_their_mass_alone": 19, "by_their_bonds_alone": 27, "in_the_pure_crystal": 7.9}, "2 THz": {"by_the_defects": 95, "by_their_mass_alone": 69, "by_their_bonds_alone": 78, "in_the_pure_crystal": 27}, "3 THz": {"by_the_defects": 58, "by_their_mass_alone": 24, "by_their_bonds_alone": 54, "in_the_pure_crystal": 50}, "4 THz": {"by_the_defects": 23, "by_their_mass_alone": 7.8, "by_their_bonds_alone": 10, "in_the_pure_crystal": 70}}}, "lowest_resonance": {"frequency_THz": 1.2}, "the_guest's_neighbours": [{"to": "4 As", "distance_Å": 2.42, "stretching_constant_eV_per_Å2": 7.2}], "Ga's_neighbours_in_the_pure_crystal": [{"to": "4 As", "distance_Å": 2.45, "stretching_constant_eV_per_Å2": 6.1}], "principal_stiffnesses_against_moving_that_atom_alone_eV_per_Å2": {"Pt": [6.9, 13.6, 13.6], "Ga in the pure crystal": [10.0, 10.0, 10.0]}}, "PBEsol": {"no_result": "Relaxed in PBEsol, in the small supercell, its highest filled level lies only 0.07 eV below the lowest empty one of that spin. Its vibrations would then mix those levels, which force constants don't describe."}}, "agreement": "At 300 K, 1e20 of these defects per cm³ lower the mean conductivity by 54% in r²SCAN and 55% in HSE06. So the methods agree closely on the added resistivity, whose largest value is 1.04 times the smallest. Beside that of the Ga that it replaces, the guest's mean stiffness is 14% higher in r²SCAN and 14% higher in HSE06. In r²SCAN and HSE06 the changes of mass and of the bonds scatter about equally. The lowest resonance is at 1.3 THz in r²SCAN and 1.2 THz in HSE06.", "structure": {"host": {"cell_in_Å": {"r²SCAN": {"a": 5.672}, "HSE06": {"a": 5.667}, "PBEsol": {"a": 5.683}}, "sites_in_r²SCAN": [["Ga", "4a", 0.0, 0.0, 0.0], ["As", "4c", 0.25, 0.25, 0.25]], "starting_structure": "a measured one from the Crystallography Open Database"}, "the_guest's_place_in_r²SCAN_as_fractions_of_the_cell": [0.0, 0.0, 0.0], "nearby_atoms_in_r²SCAN_in_Å_from_the_guest_with_x_along_a_and_y_in_the_plane_of_a_and_b": [["Pt", 0.0, 0.0, 0.0], ["As", 1.25, 1.46, 1.46], ["As", -1.25, -1.46, 1.46], ["As", -1.25, 1.46, -1.46], ["As", 1.25, -1.46, -1.46], ["Ga", 2.74, 2.81, 0.03], ["Ga", -2.74, -2.81, 0.03], ["Ga", -2.74, 0.03, -2.81], ["Ga", 2.74, 0.03, 2.81], ["Ga", 2.74, -2.81, -0.03], ["Ga", 2.74, -0.03, -2.81], ["Ga", -2.74, 2.81, -0.03], ["Ga", -2.74, -0.03, 2.81], ["Ga", 0.0, 2.92, -2.92], ["Ga", 0.0, -2.92, 2.92], ["Ga", 0.0, -2.92, -2.92], ["Ga", 0.0, 2.92, 2.92]]}, "notes": {"on all the methods": ["These values are for this defect alone, spread at random, with no clusters or precipitates. The higher concentrations may be far more than the crystal can dissolve.", "A charged defect comes with free carriers or with other defects that balance its charge, and their own scattering is left out, as is any heat that carriers conduct. For a shallow dopant, the free carriers can scatter more than the dopant does.", "The charge's pull on the ions is included only within the supercell. In 16 tests in r²SCAN, carrying it on to 11 Å by Coulomb's law typically raised the added resistivity by about 10% (from −4 to +21%), so it's probably a little low here, unless other charges screen that pull. The rates at the lowest frequencies typically rose by half, and at most nearly threefold, while some others fell. In 56 more tests it moved the lowest resonance by over 10% in about a tenth, and at most by a factor of two.", "Spin–orbit coupling is left out.", "In r²SCAN, the added resistivity at 1e20 per cm³ changes by 1.2% without the finest mesh of wavevectors, by relaxation times, and by 1.4% if the second neighbours' own force constants come from the strain alone.", "The pure crystal's own force constants and scattering rates were calculated once beforehand, in 113 core-hours, which the runs below leave out.", "VASP prints its BRMIX warning once in a charged cell's first, rough run, since that starts from neutral atoms' density. That one is harmless."], "on r²SCAN": ["Its highest filled level lies only 0.39 eV below the lowest empty one of that spin. The force constants are sensitive to that gap, and phonons may also scatter by exciting the electrons, which is left out.", "Left free, it lost some of the symmetry of r²SCAN's structure in the small supercell, but gained only 8 meV by that. The single k-point lacks that symmetry too and is the likely cause, so it was relaxed again with the symmetry held, and that is the structure used."], "on HSE06": ["Force constants that should be equal differ from their mean by up to 0.53 eV/Å², or 4.8% of a host atom's stiffness, so they are rough.", "Left free, it lost some of the symmetry of r²SCAN's structure in the small supercell, but gained only 1 meV by that. The single k-point lacks that symmetry too and is the likely cause, so it was relaxed again with the symmetry held, and that is the structure used."]}, "run_times": ["r²SCAN relaxation in VASP, 3 runs (64 to 216 atoms): 612 to 1,673 s each on 32 vCPUs (AMD EPYC, Intel Xeon).", "r²SCAN relaxation in VASP (64 atoms): 114 s on 16 vCPUs (AMD EPYC).", "r²SCAN force constants in VASP, 3 runs (64 atoms): 264 to 2,108 s each on 16 vCPUs (AMD EPYC).", "the change in the force constants, and the supercell's stability, 6 runs: 1 to 2 s each on 4 vCPUs (AMD EPYC, Intel Xeon).", "r²SCAN force constants in VASP, 5 runs (216 atoms): 1,076 to 2,631 s each on 32 vCPUs (AMD EPYC, Intel Xeon).", "the T-matrix, and the Boltzmann equation in phono3py, 2 runs: 295 to 430 s each on 16 vCPUs (AMD EPYC, Intel Xeon).", "the scattering's phase shifts, for any resonances, 2 runs: 69 to 95 s each on 16 vCPUs (AMD EPYC, Intel Xeon).", "HSE06 relaxation in VASP, 2 runs (64 atoms): 516 to 520 s each on 16 vCPUs (AMD EPYC).", "HSE06 force constants in VASP, 2 runs (64 atoms): 1,500 to 2,185 s each on 16 vCPUs (AMD EPYC, Intel Xeon).", "PBEsol relaxation in VASP, 2 runs (64 atoms): 104 to 167 s each on 16 vCPUs (Intel Xeon)."]}